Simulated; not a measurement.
{"material": "amorphous Zr₅₃N₃₂P₁₅", "family": "amorphous metals", "design": {"base": "Zr", "second": "N", "second_percent": 32, "third": "P", "third_percent": 15, "fourth": null, "fourth_percent": 0}, "nominal_atomic_percent": {"N": 32.0, "P": 15.0, "Zr": 53.0}, "method": "One cell of this glass, which learned potentials quenched from the melt and DFT then relaxed. One cell's values scatter about the glass's. Where there is nitrogen, springs keep its atoms from pairing while a cell is hot, so a real melt might lose that nitrogen as gas. So fast a quench leaves more disorder than a real glass has, and the composition may really crystallise or unmix. VASP then calculated the cells in r²SCAN at one k-point, without spin. A cell counts as relaxed if no force is over 0.15 eV/Å. For the moduli, our DFT code relaxed the atoms of this cell further, to a tolerance of 0.01 eV/Å, in r²SCAN at one k-point, at VASP's volume and with spin treated as in VASP. No atom moved by more than 0.03 Å. Our DFT code then relaxed the atoms again under each of six strains, at ±1%. A cell gives no moduli if an atom then moves by over 0.15 Å. One k-point is coarse for a metal, so a finer mesh could move the moduli either way. The moduli are Voigt's averages, an upper bound. Neighbours are counted within the mean of their solid-angle shells (but within 0.4 Å of the sum of their covalent radii for a pair with N, or of B or P with B, Si, P or Ge), and their means are over the atoms. The mean bond length averages each kind of bond's median. The formation energy is from the elements' crystals and molecules, whose runs had their own cutoff and k-meshes, with no correction.", "check_against_measurements": {"summary": "Against measurements on amorphous metals, this method's mean error, and its root-mean-square error in a change, were: density 3% high and 9% (31 cases); Young's modulus 9% low and 17% (58 cases, and 2 with no value). Over amorphous materials of all sorts, they were 1% high and 2% for 50 bond lengths, and 1% high and 13% for 53 coordination numbers. No formation energy or thermal conductivity was compared. Magnetisations were compared almost only for alloys rich in Fe, Co and Ni. The spins start parallel, so a dilute alloy can keep a moment here and really be no ferromagnet, as Co₄₅Y₅₅ did, with 0.12 T. Moduli for which DFT relaxed the atoms under strain, as here, weren't compared with measurements. In those that were, a learned potential proposed how the atoms shift, which relaxes them less fully, and so gives stiffer values. So this record's method is probably further below measured moduli, on average, than that comparison shows.", "properties": {"density": {"bar": "missed, with an error in a change of 9%, against a bar of 5.5% and 80% for predicting no change", "least_change_taken_as_resolved": "10%"}, "Young's modulus": {"bar": "unchecked", "least_change_taken_as_resolved": "22%"}}}, "atoms_in_the_cell": {"N": 31, "P": 15, "Zr": 52}, "density_g_per_cm3": 5.998, "youngs_modulus_gpa": 152.997, "mean_coordination": 9.469, "mean_bond_length_angstrom": 2.784, "formation_energy_ev_per_atom": -1.408, "bulk_modulus_gpa": 134.072, "shear_modulus_gpa": 58.404, "failures": [], "structure_from_the_learned_potential": {"cubic_cell_side_angstrom": 11.684, "positions_angstrom": {"N": [[8.27, 4.159, 2.653], [10.602, 2.703, 0.841], [7.591, 6.412, 0.51], [8.305, 7.325, 3.629], [8.563, 1.827, 4.934], [6.169, 5.608, 4.777], [8.429, 5.376, 9.957], [8.034, 0.961, 1.815], [1.052, 9.133, 11.619], [2.147, 11.136, 2.139], [10.71, 3.95, 8.127], [0.006, 7.391, 3.877], [5.871, 8.541, 5.35], [5.764, 11.63, 5.884], [10.531, 8.096, 9.732], [5.328, 2.153, 7.686], [1.84, 3.071, 9.024], [2.841, 0.117, 6.097], [2.227, 2.673, 1.64], [10.968, 0.483, 3.334], [11.346, 5.034, 10.936], [1.354, 7.068, 9.839], [3.81, 3.997, 10.73], [5.758, 4.503, 1.141], [4.382, 9.53, 0.174], [5.399, 10.933, 2.876], [8.74, 11.167, 7.324], [8.305, 10.473, 4.249], [10.48, 9.156, 2.001], [1.861, 5.849, 0.784], [7.892, 3.64, 6.864]], "P": [[4.838, 1.363, 11.657], [7.755, 1.502, 9.586], [0.035, 9.995, 6.459], [7.216, 8.278, 8.18], [4.603, 6.652, 10.126], [2.588, 5.424, 5.619], [8.114, 9.735, 0.059], [3.17, 10.429, 8.786], [0.048, 1.526, 6.439], [4.436, 7.067, 2.301], [5.078, 2.691, 3.686], [2.514, 8.933, 4.553], [0.351, 0.488, 10.524], [11.666, 3.827, 4.035], [10.059, 6.605, 6.367]], "Zr": [[0.941, 8.972, 9.218], [0.527, 4.106, 1.336], [4.547, 6.955, 4.814], [1.767, 6.509, 2.98], [6.125, 11.11, 0.817], [1.893, 0.864, 8.098], [7.237, 10.091, 6.19], [10.257, 0.465, 8.471], [2.611, 10.768, 11.431], [1.977, 5.141, 10.319], [2.473, 3.38, 3.833], [4.105, 10.148, 6.267], [5.081, 9.105, 9.651], [11.482, 3.08, 10.062], [6.761, 9.083, 3.411], [3.832, 9.629, 2.41], [6.823, 0.545, 3.89], [7.344, 1.472, 7.007], [9.623, 2.446, 2.934], [8.528, 7.483, 10.303], [1.374, 11.476, 4.616], [7.536, 6.952, 5.686], [10.662, 9.999, 11.277], [0.819, 7.441, 5.915], [6.427, 5.059, 10.971], [7.741, 10.65, 9.35], [0.5, 0.998, 1.61], [11.612, 7.065, 11.662], [2.822, 7.741, 0.067], [3.995, 3.429, 8.662], [8.69, 3.732, 8.788], [6.001, 8.009, 0.474], [3.707, 1.022, 2.262], [5.046, 0.619, 9.196], [3.707, 4.472, 1.12], [9.977, 8.634, 4.417], [9.915, 3.378, 6.078], [2.522, 2.207, 11.062], [11.076, 6.075, 8.852], [9.92, 5.673, 3.666], [6.794, 5.792, 2.585], [9.407, 10.981, 2.357], [9.784, 8.92, 7.739], [9.287, 1.259, 11.627], [9.821, 0.092, 5.321], [7.216, 3.728, 4.783], [1.066, 3.896, 7.155], [9.284, 4.771, 0.394], [8.953, 7.787, 1.594], [6.732, 2.736, 1.642], [4.347, 1.539, 5.902], [0.807, 9.31, 2.236]]}}, "structure_relaxed_by_dft": {"cubic_cell_side_angstrom": 11.603, "positions_angstrom": {"N": [[8.194, 4.142, 2.605], [10.534, 2.7, 0.844], [7.69, 6.579, 0.636], [8.292, 7.272, 3.705], [8.444, 1.819, 4.967], [6.101, 5.575, 4.727], [8.35, 5.444, 9.979], [7.967, 0.985, 1.829], [1.288, 8.938, 11.184], [2.161, 11.079, 2.006], [10.368, 3.588, 8.32], [11.536, 6.88, 4.185], [5.753, 8.459, 5.419], [5.741, 11.539, 5.776], [10.724, 7.959, 9.602], [4.74, 2.022, 7.649], [1.861, 3.181, 8.953], [2.797, 0.141, 6.038], [2.212, 2.739, 1.631], [10.992, 0.489, 3.378], [11.245, 5.034, 10.924], [0.912, 6.057, 8.183], [3.809, 4.138, 10.649], [5.827, 4.576, 0.89], [4.429, 9.437, 0.146], [5.4, 10.884, 2.813], [8.709, 11.184, 7.337], [8.294, 10.439, 4.31], [10.55, 9.164, 2.79], [1.892, 5.849, 0.772], [7.632, 3.537, 6.898]], "P": [[4.703, 1.22, 11.545], [7.456, 1.402, 9.67], [0.11, 9.645, 6.328], [7.27, 8.153, 8.215], [3.811, 6.733, 9.215], [2.949, 5.007, 6.017], [8.442, 9.832, 0.191], [3.144, 10.259, 8.626], [0.106, 1.557, 6.432], [4.507, 7.109, 2.317], [5.073, 2.795, 3.519], [2.411, 8.824, 4.513], [0.514, 0.591, 10.332], [11.549, 3.61, 4.027], [9.819, 6.312, 6.467]], "Zr": [[1.371, 8.151, 9.022], [0.535, 4.108, 1.363], [4.402, 6.864, 4.822], [1.574, 6.732, 2.864], [6.297, 11.205, 0.834], [2.088, 1.008, 7.989], [7.199, 9.998, 6.263], [10.078, 0.818, 8.445], [2.706, 10.695, 11.204], [1.887, 5.207, 10.13], [2.454, 3.463, 3.899], [4.102, 10.031, 6.185], [5.123, 8.93, 9.596], [11.293, 3.049, 10.204], [6.745, 9.038, 3.482], [3.799, 9.625, 2.383], [6.82, 0.582, 3.862], [7.211, 1.422, 6.963], [9.525, 2.375, 2.916], [8.58, 7.557, 10.406], [1.38, 11.443, 4.549], [7.388, 6.89, 5.722], [10.833, 9.949, 10.724], [0.861, 7.069, 6.032], [5.947, 5.554, 10.684], [7.777, 10.54, 9.358], [0.499, 1.015, 1.561], [0.034, 7.04, 11.593], [3.038, 7.628, 0.1], [4.035, 3.819, 8.482], [8.199, 3.664, 8.918], [6.242, 8.243, 0.606], [3.641, 1.076, 2.196], [4.988, 0.557, 9.143], [3.729, 4.556, 1.222], [9.928, 8.494, 4.608], [9.72, 3.39, 6.194], [2.602, 2.372, 10.936], [10.497, 5.795, 8.943], [9.835, 5.538, 3.805], [6.832, 5.84, 2.519], [9.405, 10.906, 2.435], [9.817, 8.842, 7.784], [9.195, 1.212, 11.562], [9.758, 0.15, 5.367], [7.126, 3.729, 4.761], [0.938, 4.053, 7.301], [9.13, 4.871, 0.395], [9.307, 7.83, 1.689], [6.659, 2.804, 1.505], [4.296, 1.517, 5.661], [0.692, 9.421, 1.796]]}}, "run_times": ["tight r²SCAN relaxation in our DFT code, 6 runs (98 to 102 atoms): 19 to 44 s each on 16 vCPUs (AMD EPYC).", "r²SCAN relaxations in our DFT code at a strain of each sign, 30 runs (98 to 102 atoms): 40 to 137 s each on 16 vCPUs (AMD EPYC, Intel Xeon)."]}